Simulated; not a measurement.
{"formula": "CdO", "space_group": "Pm-3n", "property": "relaxed structure and formation energy", "method": {"name": "r²SCAN", "program": "dft", "known_error": "On oxides and halides in our tests, it missed measured formation enthalpies by 0.07 eV per atom and volumes by 1% on average. Its competing phases and elements may have used any of our builds. Put on one zero, their energies agreed within 0.13 meV per atom in nine of ten, but about one magnetic run in fifty ended in another state."}, "notes": ["A learned potential took the relaxation's first steps, and DFT finished it. No distortion of lower symmetry was looked for, except any that an order of spins or orbitals brings, so the crystal may be unstable against one.", "The hull is built from a list of measured and predicted phases of these elements, in the same method. Most of those were relaxed by a learned potential and then loosely by DFT, which in a few left the potential's cell as it was.", "The formation energy is relative to hcp Cd and O₂ molecules.", "The gap of an oxide of Zn, Cd, In or tetravalent Sn in r²SCAN is often half the real one."], "caution": "Some of these results are doubtful; see the notes after them.", "values": {"formation_energy_eV_per_atom": -1.09, "energy_above_hull_meV_per_atom": 167, "cohesive_energy_eV_per_atom": 3.05, "band_gap_eV": 0.59, "gap_is_direct": true, "least_direct_gap_eV": 0.59, "density_g_per_cm3": 5.33, "volume_Å3_per_atom": 20.01, "magnetic_order": "none", "dimensions_of_bonding": 3, "is_polar": false, "nearest_neighbours_Å": {"Cd–O": 2.2}, "neighbours": {"Cd": "4 O at 2.20 Å [CdO₄ tetrahedron, angles 90 to 120°]", "O": "4 Cd at 2.20 Å"}, "shortest_distances_of_other_pairs_Å": {"Cd–Cd": 3.11}, "lowest_mixture_of_other_formulas": [{"formula": "Cd4O3", "space_group": "R-3m", "share_of_atoms": 0.7, "formation_energy_eV_per_atom": -1.024, "structure_is_from": "Alexandria"}, {"formula": "CdO2", "space_group": "Pa-3", "share_of_atoms": 0.3, "formation_energy_eV_per_atom": -0.67, "structure_is_from": "the Materials Project"}], "energy_above_that_mixture_meV_per_atom": -172}, "measured": ["Measured on CdO (Fm-3m): cohesive energy 3.198 eV per atom (atomization energy per formula unit).", "Measured on CdO (Fm-3m): cohesive energy 147.5 kcal/mol (atomization energy per formula unit).", "Measured on CdO (Fm-3m): cohesive energy 148 kcal/mol.", "Measured on CdO (rock salt, Fm-3m): density 8.2386 g/cm³ (300 K, X-ray density).", "Measured on CdO (cubic, Fm-3m): density 8150 kg/m³ (298 K).", "Measured on CdO (monteponite, Fm-3m): formation enthalpy -61.7 kcal/mol (298 K).", "Measured on CdO (Fm-3m): formation enthalpy -261.1 kJ/mol.", "Measured on CdO (monteponite, Fm-3m): formation enthalpy -61.7 kcal/mol, or -1.34 eV/atom (298 K).", "Measured on CdO (Fm-3m): optical gap 2.3 eV (undoped).", "Measured on CdO (Fm-3m): optical gap 2.2 eV.", "Measured on CdO (Fm-3m): optical gap 2.5 eV (direct).", "Measured on CdO (rocksalt, Fm-3m): smallest direct gap 2.3 eV (optical band gap).", "Measured on CdO (Fm-3m): smallest direct gap 2.29 eV (polycrystal, optical, degenerate n-type, annealed at 1000 C, Burstein-shifted, photocurrent spectroscopy).", "Measured on CdO (Fm-3m): volume 12.95 Å³/atom (diffraction)."], "structure": {"cell": {"a": 6.216}, "sites": [["Cd", "6c", 0.25, 0, 0.5], ["O", "6d", 0.25, 0.5, 0]], "relaxed_in": "r²SCAN", "before_relaxation": {"source": "a calculated one from the Open Quantum Materials Database", "space_group": "Pm-3n", "cell": {"a": 6.231}, "sites": [["Cd", "6c", 0.25, 0, 0.5], ["O", "6d", 0.25, 0.5, 0]]}}, "notes_on_the_results": {"notes": ["With a gap as narrow as this crystal's, r²SCAN can put the wrong valley lowest, as it does in Ge.", "Through its 4 O, Cd shares edges with 2 Cd, and corners with 8 Cd (Cd–O–Cd 120°).", "The crystal lies 167 meV per atom above another structure of this formula, a measured one (COD 9006671) in space group Fm-3m. That structure has a formation energy of −1.257 eV per atom and 13.0 Å³ per atom, and is listed with 2 atoms in its primitive cell. On its own mesh of k-points, that structure's gap is 0.1 eV in r²SCAN (a full calculation, which looks between those k-points, may find it up to 1 eV narrower, or closed).", "No moments survive from a start with parallel spins.", "The band gap is direct, at Γ."]}, "run_times": {"relaxation_and_ground_state": ["The learned potential PET-MAD, first guess at the structure, which DFT may not use (12 atoms): 16 s on 4 vCPUs (AMD EPYC).", "r²SCAN single point, 2 runs (12 atoms): 11 s (54 k-points, spin-polarised) and 11 s (256 k-points) on 4 vCPUs (AMD EPYC).", "r²SCAN relaxation (12 atoms, 5×5×5 k-mesh, 4 steps): 11 s on 4 vCPUs (AMD EPYC).", "r²SCAN single point with band energies, 3 runs (12 atoms, 5×5×5 k-mesh): from 8 s (bands at 2 k-points) to 14 s (bands at 36 k-points) on 4 vCPUs (AMD EPYC), summing to 34 s.", "Together these used 5.5 vCPU-minutes."]}}